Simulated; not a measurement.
{"formula": "TbPO4", "space_group": "I4_1/amd", "property": "the electronic and static permittivities, Born charges and optical vibrations at Γ", "method": {"name": "the dielectric response, starting from the crystal as relaxed in revPBE+D3", "program": "our DFT code", "run_in": "revPBE+D3", "as_run": ["Our DFT code calculated the response to a field and the vibrations at Γ by perturbation theory in revPBE+D3, for the relaxed crystal."], "by_quantity": ["birefringence: revPBE+D3, of the electrons alone, at long wavelengths; in size", "refractive index: revPBE+D3, of the electrons alone, at long wavelengths"], "in_general": "Perturbation theory gives the electronic permittivity and, except in most magnets, the Born charges. Where it can't take the ground state's functional, another stands in. Harmonic vibrations give the ions' part. Against measurements, r²SCAN's electronic permittivity was typically 5% off (HSE06's 2%), at worst 31% high or 66% low, and the top frequency 3%. Across 120 crystals, r²SCAN's static permittivity was typically 4% off below 20, and 21% above. Our DFT code gives the electrons' response and force constants. A repeat uses VASP. Our own scripts take slopes where runs give only forces or Berry phases, impose symmetry and sum rules, find the modes, and apply Gonze and Lee's formulas.", "caveats": ["Our PAW files hold the 4f electrons of Tb in the core, as those of a trivalent ion, so its 4f moments and levels are left out unless a method treats that shell by name."]}, "notes": ["Our DFT code calculated the response to a field and the vibrations at Γ by perturbation theory in revPBE+D3, for the relaxed crystal."], "structure": {"origin_choice": 2, "cell": {"a": 6.94, "c": 6.079}, "sites": [["Tb", "4a", 0, 0.75, 0.125], ["P", "4b", 0, 0.25, 0.375], ["O", "16h", 0, 0.0747, 0.2159]], "relaxed_in": "revPBE+D3", "starting_structure": "a measured one from the Crystallography Open Database"}, "values": {"electronic_permittivity": 3.3, "static_permittivity": 9.1, "refractive_index": 1.816, "birefringence": 0.11, "lowest_optical_vibration_at_Γ_in_cm⁻¹": 98, "highest_vibration_at_Γ_without_the_longitudinal_shift_in_cm⁻¹": 1025, "highest_vibration_at_Γ_with_the_longitudinal_shift_in_cm⁻¹": 1149}, "notes_on_the_results": {"notes": ["Electronic permittivity ε∞, with the ions held: 3.16 in the plane of a and b and 3.57 along c, with a mean of 3.30. Well below the gap and above the vibrations, the mean gives a refractive index of 1.816, and the birefringence is 0.110, with the higher index for a field along c.", "Born charges in e, as means over directions: Tb +4.02, P +3.73 (principal values +3.37, +3.37 and +4.46), O −1.94 (principal values −2.99, −1.80 and −1.01).", "Static permittivity, with the ions free and the cell held: 8.68 in the plane of a and b and 9.97 along c, with a mean of 9.11. Of the 5.81 that the ions add to the mean, 2.76 comes from the vibration at 192 cm⁻¹ (kinetic energy 50% O, 35% Tb and 15% P), 1.73 from that at 259 cm⁻¹ (54% O and 36% Tb) and 0.55 from that at 959 cm⁻¹ (59% O and 41% P). The polar vibrations' mean frequency, weighted by what each adds and taken over inverse squares, is 236 cm⁻¹.", "Optical vibrations at Γ, without the longitudinal shift, run from 98 to 1025 cm⁻¹, and number 33. The lowest one's kinetic energy is 100% O, and the highest one's 60% O and 40% P. With the field that a long polar wave brings, the highest frequency in any direction is 1149 cm⁻¹, and that vibration's kinetic energy is 53% O and 47% P."]}, "run_times": {"this_calculation": ["Our DFT code, revPBE+D3 DFPT Γ-point phonons, permittivity and Born charges with their ground state (12 atoms, 4×4×4 k-mesh): 2.6 min on 4 vCPUs (AMD EPYC)."]}}